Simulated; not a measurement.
{"formula": "Pd2ZrAl", "space_group": "P4/mmm", "property": "magnetic ground state among collinear orders", "method": {"name": "r²SCAN", "program": "dft", "known_error": "On metals with no moment on V to Ni or in an f shell in our tests, it told rightly whether a magnet has a net moment or is an antiferromagnet in 4 of 7, gave moments to 7 of 18 that have no magnetic order, and made weak magnets' moments several times too large. Its competing phases and elements may have used any of our builds. Put on one zero, their energies agreed within 0.13 meV per atom in nine of ten, but about one magnetic run in fifty ended in another state."}, "notes": ["The moments are spins alone, and a site's is that within a sphere whose radius is about 0.4 of its atom's shortest bond.", "The polarisation is averaged over about 0.1 eV."], "caution": "Some of these results are doubtful; see the notes after them.", "structure": {"cell": {"a": 3, "c": 7.155}, "sites": [["Pd", "2g", 0, 0, 0.2879], ["Zr", "1c", 0.5, 0.5, 0], ["Al", "1d", 0.5, 0.5, 0.5]], "relaxed_in": "r²SCAN", "starting_structure": "a calculated one from the Open Quantum Materials Database"}, "values": {"magnetic_order": "ferromagnetic", "kind_of_order_is_decided_in_this_method": false, "net_moment_μB_per_formula_unit": 0.46, "magnetisation_T": 0.084, "site_moments_μB": {"Zr": 0.31}, "spin_polarisation_at_fermi_level_percent": 0, "list_of_orders": [{"order": "spins opposed in all of the Zr–Zr pairs at 7.15 Å", "energy_meV_per_magnetic_atom": -0.4}, {"order": "parallel spins", "energy_meV_per_magnetic_atom": 0}, {"order": "no moments", "energy_meV_per_magnetic_atom": 8.0}]}, "ground_state": {"method": "r²SCAN", "program": "dft", "energy_above_hull_meV_per_atom": 66}, "notes_on_the_results": {"notes": ["By their coarse meshes of k-points, the list's energies can be several meV off.", "The crystal lies 66 meV per atom above another structure of this formula, one from OQMD in space group P6_3/mmc.", "Another structure of this formula, one from the Materials Project in space group Fm-3m, lies 39 meV per atom below the crystal.", "The magnetic order is undecided, since the lowest states are too close to rank with confidence. One of them has opposed spins and no net moment, and the values are for another. DFT often gives a metal weak moments that the real one lacks, so this one's may not be real.", "No state is clearly lower than this one, of those found from eight collinear starts. The list's distances and energies, per Zr, are from rougher runs with fewer k-points, on the structure relaxed from parallel spins. With the full k-points, and relaxed only where that promised a gain, the best other state lies 0.2 meV per Zr lower. That is so slight that parallel spins are shown by convention."]}}